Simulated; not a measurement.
{"formula": "KEuGeS4", "space_group": "P2_1", "property": "relaxed structure and ground state", "method": {"name": "r²SCANh", "program": "dft", "in_general": "The crystal is relaxed with density functional theory in a plane-wave PAW code, using r²SCANh, a hybrid of r²SCAN with a tenth of exact exchange, with spin. DFT starts from a learned potential's guess (PET-MAD or PET-OMat) where that lies near the starting structure, and from the starting structure too where the guess goes far. A few collinear magnetic orders are tried wherever a moment survives, and the relaxation keeps the starting symmetry unless such an order lowers it. All this is at 0 K, for perfectly ordered crystals, without zero-point energy, spin–orbit coupling, a Hubbard U or long-range dispersion forces. Here r²SCAN relaxes each crystal first and searches its magnetic orders. r²SCANh then relaxes it again on a coarser k-mesh, and its energy is corrected to the usual mesh by the change that r²SCAN shows between the two. That leaves an error of about 2 meV per atom in an insulator, and up to 20 in a metal. Where both functionals give a crystal no moments and a gap of over 0.15 eV, and r²SCAN shows that the coarser mesh displaces its structure, that is corrected in the same way."}, "notes": ["Eu's 4f electrons are in the valence. Functionals often place such levels poorly, and we haven't tested r²SCANh on them."], "caution": "Some of these results are doubtful; see the notes after them.", "values": {"volume_Å3_per_atom": 26.36, "density_g_per_cm3": 3.53, "formation_energy_eV_per_atom": -1.307, "band_gap_eV": 0.56, "least_direct_gap_eV": 0.59, "magnetic_order": "ferromagnetic", "net_spin_moment_μB_per_formula_unit": 6.0, "largest_atomic_spin_moment_μB": 6.28}, "structure": {"cell": {"a": 6.638, "b": 6.756, "c": 8.614, "beta": 107.21}, "sites": [["K", "2a", 0.2363, 0, 0.4359], ["Eu", "2a", 0.2664, 0.9716, 0.944], ["Ge", "2a", 0.2777, 0.5175, 0.1784], ["S", "2a", 0.0715, 0.5767, 0.9297], ["S", "2a", 0.0792, 0.5237, 0.3401], ["S", "2a", 0.4787, 0.2512, 0.7755], ["S", "2a", 0.4721, 0.2474, 0.2045]], "relaxed_in": "r²SCANh", "starting_structure": "a measured one from the Crystallography Open Database", "before_relaxation": {"space_group": "P2_1", "cell": {"a": 6.51, "b": 6.649, "c": 8.603, "beta": 107.8}, "sites": [["K", "2a", 0.2329, 0, 0.4361], ["Eu", "2a", 0.2698, 0.9822, 0.9475], ["Ge", "2a", 0.2792, 0.5165, 0.1792], ["S", "2a", 0.0729, 0.5746, 0.927], ["S", "2a", 0.0792, 0.5187, 0.3411], ["S", "2a", 0.4741, 0.2554, 0.7753], ["S", "2a", 0.4843, 0.2459, 0.2084]]}}, "measured": ["Measured at 167 K: a = 6.510 Å, b = 6.649 Å, c = 8.603 Å and β = 107.80° (Evenson and Dorhout, Inorganic Chemistry, 2001; COD 4319635). The relaxed volume is 4.1% larger. In the measured cell, the relaxed fractional coordinates put every atom within 0.08 Å of its measured place."], "notes_on_the_results": {"notes": ["Relaxed KEuGeS₄: space group P2_1, 14 atoms in the primitive cell, 26.36 Å³ per atom, 3.53 g/cm³", "Neighbours: K has 8 S at 3.24 to 3.71 Å [1 more S at 4.38 Å]. Eu has 7 S at 2.84 to 2.98 Å. Ge has 4 S (1 at 2.18 and 3 at 2.21 Å) [GeS₄ tetrahedron, angles 101 to 115°]. S1 has 1 Ge at 2.21 Å, 2 Eu at 2.86 and 2.95 Å and 1 K at 3.25 Å. S2 has 1 Ge at 2.18 Å, 1 Eu at 2.84 Å and 3 K (1 at 3.24, 1 at 3.41 and 1 at 3.71 Å). S3 and S4 have 1 Ge at 2.21 Å, 2 Eu at 2.87 to 2.98 Å and 2 K at 3.33 to 3.56 Å. The shortest Eu–Ge distance is 3.46 Å and K–Ge 3.89 Å.", "Formation energy: −1.307 eV per atom, from bcc K (space group Im-3m), distorted bcc Eu (space group Cmme, antiferromagnetic in the lowest state that our search found in r²SCANh), Ge (space group Fd-3m) and orthorhombic S₈ (space group Fddd).", "A moment of about 6 μB marks Eu as trivalent, or nearly so. The real trivalent ion has no moment in its ground state, since its orbital moment, which is left out here, cancels its spin. Functionals also tend to put its one empty majority-spin 4f level too low, which can make a gap far too narrow.", "Magnetism: ferromagnetic, with a net moment of 6.00 μB per formula unit (μ₀M = 0.379 T). The moments within atomic spheres, whose radii are about 0.4 of each atom's shortest bond and so grow with it, are Eu 6.28, S1 −0.06, S2 −0.05, S3 −0.06, S4 −0.06 μB. r²SCAN searched the magnetic orders from ten collinear starts, and its best with opposed spins was then relaxed in r²SCANh too. In r²SCANh that lies 0.1 meV per Eu above parallel spins, which is too little to rank them. r²SCAN ranked the orders without a gap, which changes the couplings, so an order that wasn't tried in r²SCANh may lie lower. In r²SCAN itself, the best order with opposed spins lies 0.6 meV per Eu above parallel spins.", "r²SCANh began from r²SCAN's result, and ran on a coarser k-mesh. r²SCAN makes this crystal a metal, unlike r²SCANh, so it can't correct the energy for that mesh, which may leave it off by a few meV per atom.", "r²SCAN had relaxed the crystal to 26.49 Å³ per atom.", "The first relaxation, in r²SCAN, ended with no gap, so r²SCANh was also started from the starting structure. That start ended within 4 meV per atom of the first, which is too near to rank them on these k-meshes. The first one's result is given.", "Band gap (r²SCANh): 0.56 eV, indirect, from Γ to a point near k = (0, 0.26, 0.5). Both edges belong to the majority spin. The least direct gap within one spin is 0.59 eV, at a point near k = (0.04, 0, 0.46). Here k is in the reciprocal axes of the conventional cell. On this structure r²SCAN has no gap."], "on_the_method": {"caveats": ["A moment of about 6 μB marks Eu as trivalent, or nearly so. The real trivalent ion has no moment in its ground state, since its orbital moment, which is left out here, cancels its spin. Functionals also tend to put its one empty majority-spin 4f level too low, which can make a gap far too narrow."]}}, "run_times": {"this_calculation": ["r²SCAN single point, 4 runs (14 atoms, spin-polarised): from 51 s (24 k-points) to 1.7 min (36 k-points) on 4 vCPUs, summing to 5.2 min.", "r²SCAN single point, 37 runs (spin-polarised): from 24 s (14 atoms, 90 k-points, light settings) to 6.2 min (28 atoms, 120 k-points) on 16 vCPUs, summing to 63 min.", "r²SCAN relaxation (14 atoms, 96 k-points, spin-polarised, 6 steps): 2.5 min on 16 vCPUs (AMD EPYC).", "r²SCAN+U single point, 4 runs (14 atoms, 24 k-points, spin-polarised): 44 s to 2.0 min each on 4 vCPUs, summing to 5.4 min.", "r²SCAN+U single point, 34 runs (spin-polarised): from 33 s (28 atoms, 48 k-points, light settings) to 9.7 min (28 atoms, 120 k-points) on 16 vCPUs, summing to 59 min.", "r²SCAN+U search for the lowest filling of the orbitals, 2 runs (14 atoms, 12 k-points, spin-polarised, light settings): 95 s to 2.8 min each on 4 vCPUs.", "r²SCAN+U search for the lowest filling of the orbitals, 2 runs (28 atoms, 9 k-points, spin-polarised, light settings): 52 to 57 s each on 16 vCPUs (AMD EPYC).", "r²SCANh single point, 4 runs (14 atoms, 36 k-points, spin-polarised): 7.9 to 22 min each on 16 vCPUs, summing to 57 min.", "r²SCANh single point, 6 runs (spin-polarised): from 7.0 min (14 atoms, 54 k-points) to 45 min (28 atoms, 18 k-points) on 32 vCPUs, summing to 2.1 h.", "PBEsol+U single point, 10 runs (spin-polarised): from 14 s (14 atoms, 12 k-points) to 1.7 min (28 atoms, 9 k-points) on 4 vCPUs, summing to 7.2 min.", "PBEsol+U search for the lowest filling of the orbitals, 5 runs (spin-polarised, light settings): from 2.2 min (14 atoms, 12 k-points) to 22 min (28 atoms, 9 k-points) on 4 vCPUs, summing to 40 min.", "r²SCANh relaxation, 2 runs (14 atoms, 36 k-points, spin-polarised): 28 min (4 steps) and 50 min (7 steps) on 16 vCPUs (AMD EPYC).", "r²SCANh relaxation, 2 runs (28 atoms, 18 k-points, spin-polarised): 82 min (7 steps) and 2.0 h (4 steps) on 32 vCPUs (Intel Xeon).", "r²SCAN single point with band energies, 3 runs (14 atoms, 252 k-points, spin-polarised): from 2.4 min (bands at 25 k-points) to 3.4 min (bands at 192 k-points) on 16 vCPUs, summing to 9.1 min.", "r²SCANh single point with band energies, 3 runs (14 atoms, 54 k-points, spin-polarised): from 13 min (bands at 9 k-points) to 15 min (bands at 5 k-points) on 32 vCPUs (Intel Xeon), summing to 44 min.", "Together these used 273 vCPU-hours."]}}